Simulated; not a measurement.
{"formula": "La5Te4S", "space_group": "I4/mmm", "property": "optical response and colour of a metal", "method": {"name": "r²SCAN+rVV10", "program": "dft", "known_error": "In our tests on 21 metals, its reflectance near 633 nm missed the measured one by 4 percentage points in the median, but by 19 to 28 in copper, TiN and AuAl₂, and in an earlier test by 38 in VN."}, "notes": ["The spectrum is that of independent particles, without local fields or spin–orbit coupling. The free electrons' damping isn't calculated, but taken as 0.1 eV. The transitions between bands are smeared by 0.1 eV, and their lifetimes, which would smooth peaks and dips, are left out.", "A reflectance is a flat surface's at normal incidence, and the colour is that of its mirror reflection in daylight. They and ε are means over polarisations. The film is free-standing and has that mean ε, and the sunlight is AM1.5G. The sphere is far smaller than the wavelength, and a value for a range is a mean over photon energy. The dip is the lowest clear local minimum from 390 to 750 nm, and its place is only rough.", "r²SCAN+rVV10 misplaces the f levels of La, so the transitions from or to them are unreliable.", "The lowest plasmon is taken as the first energy at which ε₁ rises through zero with an ε₂ under 2, or under 5 if that zero is sharp. The strongest peak of energy loss can lie far higher. Over 8 eV ε₁ often grazes zero, so the plasmon can be many eV wide, and another zero could have counted. Its energy hasn't been tested against measurement."], "values": {"unscreened_plasma_energy_of_free_electrons_eV": 3.77, "least_unscreened_plasma_energy_over_polarisations_eV": 2.42, "polarisation_of_plasmon_and_onset": "across c", "lowest_plasmon_eV": 10.97, "interband_onset_eV": null, "reflectance_percent": {"450 nm": 15, "550 nm": 19, "633 nm": 23, "650 nm": 25}, "permittivity_at_633_nm": {"ε1": 0.47, "ε2": 3.6}, "dip_in_reflectance": {"wavelength_nm": 480, "reflectance_percent": 14}, "interband_ε2": {"0.5 eV": 37, "0.75 eV": 26, "1 eV": 9.0, "1.25 eV": 4.9, "1.5 eV": 3.5, "2 eV": 3.5, "3 eV": 2.3, "5 eV": 9.3}, "colour_CIELAB": {"L*": 51, "a*": 5, "b*": 10, "C*": 11}, "sunlight_absorbed_by_an_opaque_piece_percent": 53, "daylight_through_a_10_nm_film_percent": 71, "width_of_hyperbolic_range_eV": 0.0, "absorption_of_a_small_sphere_in_water_um2_per_um3": {"400 to 700 nm": 20, "700 to 1350 nm": 22}, "mean_interband_ε2_from_800_to_2500_nm": 14}, "structure": {"cell": {"a": 4.486, "c": 31.901}, "sites": [["La", "2a", 0, 0, 0], ["La", "4e", 0, 0, 0.2041], ["La", "4e", 0, 0, 0.4107], ["Te", "4e", 0, 0, 0.1012], ["Te", "4e", 0, 0, 0.3059], ["S", "2b", 0, 0, 0.5]], "relaxed_in": "r²SCAN+rVV10", "starting_structure": "a calculated one from the Alexandria database"}, "ground_state": {"method": "r²SCAN+rVV10", "program": "dft", "energy_above_hull_meV_per_atom": 47, "magnetic_order": "none"}, "notes_on_the_results": {"notes": ["The free electrons' plasma energy is 3.77 eV (4.3 across c and 2.4 along c). The plasmon is given for light polarised across c, where the crystal conducts best. That polarisation's ε₁ first rises through zero at 1.88 eV, but with an ε₂ of 3.2 that is too damped to count as a plasmon. With such a loss a zero counts only if its width is under a fifth of its energy, and this one's width is 0.75 eV. The lowest zero that is sharp, or has little loss, is the plasmon at 10.97 eV.", "Up to 8 eV, the mean ε₂ of the transitions between bands has local peaks of 9.3 at 5.0 eV and 8.9 at 6.5 eV. For light polarised across c, the ε₂ of the transitions between bands is already over 1 at 0.3 eV, the lowest energy that is looked at, so no onset is given. A clear window, in which it stays under 1 just above the plasmon, is looked for only where the plasmon lies under 5 eV.", "Between 0.5 and 5 eV, a small sphere of it in water absorbs with its most prominent peak at 1.63 eV, where its cross-section for each volume is 49 μm² per μm³ and ε is −3.1 + 3.1i for the polarisation that absorbs most. The sphere's plasmon needs ε₁ near −3.5 and a small ε₂.", "From 0.47 eV to 0.57 eV, ε₁ is negative for one polarisation and positive for another, and that is the widest of several such stretches. But to count as hyperbolic it has to be larger in size than ε₂ in both, and no such range is 0.05 eV wide. Within that stretch it comes nearest at 0.52 eV, where ε is −77 + 40i across c and 4.2 + 58i along c."]}, "run_times": {"this_property": ["r²SCAN+rVV10 single point with independent-particle optics (10 atoms, 200 k-points, 211 bands, k·p interpolation between the k-points): 2.3 min on 4 vCPUs (AMD EPYC)."]}}